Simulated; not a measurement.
{"formula": "Fe2Cr3O12", "space_group": "P-1", "property": "orbital make-up of the electronic states", "method": {"name": "r²SCAN+U (U = 2.5 eV on Fe and 1 eV on Cr), with Löwdin's projections of the states", "program": "our DFT code", "known_error": "In our tests on eleven compounds of Cr to Ni, VASP's U, which acts on other orbitals than our DFT code's, gave the d states 1 to 9 points more of the valence edge, in one made the lowest empty state another band's, and moved the d states' centre up by up to 0.4 eV and the anion's p down by up to 0.6 in the five where those were compared, while another choice of orbitals often changes a share by 10 to 60% of itself."}, "notes": ["Our DFT code projects the states on free atoms' orbitals, made orthogonal by Löwdin's method, and our own script averages over energy, so counts and shares are approximate.", "A shell's centre is the mean energy of the middle 80% of its filled states, over all its element's atoms, and its marks are the means around their 10% and 90% points. Its count includes its share of the bonds, so a formally empty shell has one too.", "What a shell has below the lowest energy that is counted, as in the 2s bands of N, O and F, is left out, so its count can be short.", "Energies are from the valence-band top, and states are counted down to −12 eV. A shell may have gaps between its marks, so its centre is a mean and needn't be a level. Weight in a distant band can pull a mark far out, and the centre too.", "The U lowers the filled states of the shell that it acts on and raises the empty ones, so these figures depend on its size.", "The shares of the highest filled and the lowest empty state are means over any states that are degenerate with them. Those within 0.3 eV can differ, since a flatter band nearby can outweigh that state.", "The rest of the states lies in shells that aren't named, such as most elements' outer s, or in no orbital, as between the atoms. Most metals' empty p shells aren't projected on, so their neighbours' counts and shares take in part of that weight.", "The remaining notes are on the crystal's structure and ground state.", "In our tests on oxides, the gap in r²SCAN with a U missed measured ones by 0.5 eV on average, and was about as often too wide as too narrow.", "r²SCAN+U can choose the wrong magnetic order, or give one to a crystal that really has none."], "structure": {"cell": {"a": 6.588, "b": 8.327, "c": 9.811, "alpha": 108.18, "beta": 104.91, "gamma": 103.09}, "sites": [["Fe", "2i", 0.0548, 0.2095, 0.0165], ["Fe", "2i", 0.3708, 0.9553, 0.6082], ["Cr", "2i", 0.1254, 0.1115, 0.3406], ["Cr", "2i", 0.2184, 0.6603, 0.2551], ["Cr", "2i", 0.3992, 0.742, 0.8679], ["O", "2i", 0.0162, 0.6992, 0.1449], ["O", "2i", 0.0834, 0.0548, 0.1507], ["O", "2i", 0.1006, 0.9934, 0.6398], ["O", "2i", 0.1782, 0.3174, 0.4166], ["O", "2i", 0.1935, 0.4477, 0.1858], ["O", "2i", 0.2144, 0.7203, 0.4304], ["O", "2i", 0.2347, 0.804, 0.9613], ["O", "2i", 0.2965, 0.5362, 0.766], ["O", "2i", 0.3383, 0.0525, 0.4298], ["O", "2i", 0.3465, 0.2104, 0.0096], ["O", "2i", 0.4226, 0.8547, 0.7546], ["O", "2i", 0.4555, 0.7829, 0.261]], "relaxed_in": "r²SCAN+U (U = 2.5 eV on Fe and 1 eV on Cr)", "starting_structure": "a calculated one from the Materials Project"}, "values": {"filled_shells": {"Fe 3d": {"electrons_per_atom": 5.6, "centre_eV": -5.64, "lower_mark_eV": -6.8, "upper_mark_eV": -1.6}, "Cr 3d": {"electrons_per_atom": 3.9, "centre_eV": -3.77, "lower_mark_eV": -5.1, "upper_mark_eV": -2.3}, "O 2p": {"electrons_per_atom": 4.7, "centre_eV": -2.42, "lower_mark_eV": -4.9, "upper_mark_eV": -0.4}}, "shares_within_0.3_eV_of_the_valence_band_top_percent": {"O 2p": 92, "Fe 3d": 5, "Cr 3d": 1, "the rest": 1}, "shares_within_0.3_eV_of_the_conduction_band_bottom_percent": {"Fe 3d": 39, "Cr 3d": 36, "O 2p": 22, "the rest": 4}, "shares_of_the_highest_filled_state_percent": {"O 2p": 88, "Fe 3d": 8, "Cr 3d": 2, "the rest": 2}, "shares_of_the_lowest_empty_state_percent": {"Cr 3d": 39, "Fe 3d": 34, "O 2p": 23, "the rest": 4}}, "ground_state": {"method": "r²SCAN+U", "program": "our DFT code", "energy_above_hull_meV_per_atom": 25, "magnetic_order": "antiferromagnetic"}, "notes_on_the_results": {"notes": ["The remaining notes are on the crystal's structure and ground state.", "The crystal lies 25 meV per atom above another structure of this formula, one from the Materials Project in space group Pbcn."]}, "run_times": {"this_property": ["Our DFT code, r²SCAN+U single point with density of states (34 atoms, 48 k-points, 504-point k-mesh for the density of states, spin-polarised): 12 min on 16 vCPUs (Intel Xeon)."]}}